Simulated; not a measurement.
{"formula": "V13Cr3", "space_group": "Amm2", "property": "magnetic ground state among collinear orders", "method": {"name": "r²SCAN", "program": "dft", "known_error": "On metals of V to Ni other than oxides and halides in our tests, it told rightly whether a magnet has a net moment or is an antiferromagnet in 82 of 96, made strong magnets' net moments 14% too large on average, and gave moments to 13 of 22 that have no magnetic order. Its competing phases and elements may have used any of our builds. Put on one zero, their energies agreed within 0.13 meV per atom in nine of ten, but about one magnetic run in fifty ended in another state."}, "notes": ["The moments are spins alone, and a site's is that within a sphere whose radius is about 0.4 of its atom's shortest bond.", "A label such as V1 counts that element's sites, in the structure's order.", "r²SCAN puts the magnetic metals Cr, Fe and Co too low in energy beside many of their compounds, so one that has been made can seem unstable, most of all where that element is among its competing phases.", "Plain r²SCAN's moments in the antiferromagnetic metals that we tested were about right where the measured ones are large, but 1 to 2 μB too high where those are about 2 μB or less. Plain r²SCAN also gives moments, small or large, to many metals that have no magnetic order."], "caution": "Some of these results are doubtful; see the notes after them.", "values": {"magnetic_order": "antiferromagnetic", "kind_of_order_is_decided_in_this_method": true, "net_moment_μB_per_formula_unit": 0.0, "site_moments_μB": {"V1": [0.61, -0.61], "V2": [0.93, -0.93], "V3": [0.55, -0.55], "V4": [0.28, -0.28], "V5": [0.6, -0.6], "V6": [0.65, -0.65], "V7": [0.36, -0.36], "Cr1": [1.66, -1.66], "Cr2": [1.71, -1.71]}, "list_of_orders": [{"order": "the ground state's order (spins opposed in all of the Cr1–Cr2 pairs at 2.52 Å and all of the Cr2–V5 pairs at 2.57 Å)", "energy_meV_per_magnetic_atom": -37}, {"order": "spins opposed in all of the Cr1–Cr2 pairs at 2.52 Å (0.3 μB on only 2/3 of the V and 1.2 μB on Cr)", "energy_meV_per_magnetic_atom": -6.8}, {"order": "parallel spins (0.1 μB on V and 0.1 μB on Cr)", "energy_meV_per_magnetic_atom": 0}]}, "structure": {"cell": {"a": 5.923, "b": 8.436, "c": 8.389}, "sites": [["V", "2a", 0, 0, 0.0003], ["V", "2a", 0, 0, 0.4947], ["V", "2b", 0.5, 0, 0], ["V", "4c", 0.2518, 0, 0.7442], ["V", "4d", 0, 0.2489, 0.2464], ["V", "4e", 0.5, 0.2485, 0.2464], ["V", "8f", 0.251, 0.2497, 0.4971], ["Cr", "2b", 0.5, 0, 0.4932], ["Cr", "4c", 0.2512, 0, 0.249]], "relaxed_in": "r²SCAN", "starting_structure": "a calculated one from the Alexandria database"}, "ground_state": {"method": "r²SCAN", "program": "dft", "energy_above_hull_meV_per_atom": 14}, "notes_on_the_results": {"notes": ["By their coarse meshes of k-points, the list's energies can be several meV off.", "Spins are opposed in all of the Cr1–Cr2 pairs at 2.52 Å and in all of the Cr2–V2 pairs at 2.54 Å.", "This is the lowest state found from 34 collinear starts. The list's distances and energies, per magnetic atom, are from rougher runs with fewer k-points, on one structure close to the final one. With the two compared states relaxed and with the full k-points, this state lies 21 meV per magnetic atom below the state without moments. The atoms that count as magnetic here are 54% of the V and all of the Cr."]}}